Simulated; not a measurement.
{"property": "binding of a point defect to a dislocation", "host": "SiC", "host_structure": "zinc-blende", "dislocation": "90° Shockley partial", "burgers_vector": "1/6⟨112⟩, 1.78 Å long", "line": "⟨110⟩", "glide_plane": "{111}", "core": "C core", "form": "glide set, with the double-period reconstruction", "defect": "V in place of Si", "series": ["Substitutes for Si, and its vacancy, at the 90° Shockley partial (C core; double period) in 3C-SiC, by defect", "V in place of Si at the dislocations of 3C-SiC, by dislocation"], "definition": "The defect's energy in the perfect crystal less that at its best place found at the core, each over the same cell without it, so that a positive value means attraction. The defect is defined by the atoms added and removed, and may take any shape. The main value has the Fermi level at the middle of each method's own gap, and on each side the charge that HSE06 makes stable there, among those found. The cores' own bands keep their filling.", "cell": "A periodic cell of 576 atoms, 12.3 Å long along the line, has two straight dislocations of opposite sign, joined by a ribbon of intrinsic stacking fault. Each lies 15 Å from the nearest other, and the cell was strained to cancel its mean stress, except along the line. The two cores are chemically unlike. One dislocation takes the defect.", "method": "Plane-wave PAW DFT in our DFT code, at 0 K, with no vibrations or spin–orbit coupling. Every run has a cutoff of 330 eV (the middle of its fade, and below the program's default for many elements) and Gaussian smearing of 0.01 eV. r²SCAN relaxed the structures, at its own lattice. The values in HSE06 and a dielectric-dependent r²SCAN hybrid (15.3% exact exchange, which is 1/ε∞ in r²SCAN) are single points on those. Each supercell's energy follows our DFT code's search for lower electronic states, magnetic ones included. The reference is a perfect supercell of 576 atoms with the same length along the line. Forces are under 0.02 eV/Å, at the k-point (¼, ¼, ¼). Charged cells have Kumagai and Oba's correction, with r²SCAN's static permittivity (a mean of 9.8), and the two cells are aligned by the potential at the atoms farthest from the cores. A charge counts only where our own test finds its carriers bound to the defect, and not spread through the cell or along a core. A carrier that only a hybrid's own relaxation would trap is missed.", "search": "At the core the learned potential PET-OMat made 65 relaxations, from unlike sites and from random leaps. At each charge of the main search another learned potential relaxed 45 starts. DFT relaxed 9 structures: the lowest of those and some sites picked for their strain or bonding, and at other charges its own lowest. The perfect crystal was searched likewise, with 3 in DFT.", "known_errors": "This kind of calculation missed its small check against measurements. In Si, r²SCAN binds neutral O 44% and neutral B 90% more strongly than measured, and neutral Au 53% more weakly, though measurements average over sites. A weaker check of sites, mostly against images of nitride alloys, passed with 9 of 10: in eight cases in GaN, AlN and diamond (four from one experiment) r²SCAN puts the solute on the observed side of the core, as its size alone would, and in GaN it picks the dislocation that gathers more Al, but not the one that gathers more Mg. Binding energies in other hosts, and the charge levels, are unchecked. In 15 repeats, a cell with 1.8 times the atoms changed r²SCAN's binding by 0.025 eV (3%) on average, and by up to 0.08 eV (20%) for a charged dopant in GaAs. In 5, a longer line changed it by 0.016 eV (1%) on average. In 29 random cases, two searches from different seeds, one twice as wide and neither with exchanges of atoms, gave main values within 0.05 eV in 25. For a vacancy and an interstitial in SiC they differed by 0.6 and 0.7 eV (19 and 66%). In 6 cases the energy at some charge differed by over 0.1 eV, so the other charges and the levels are less sure. On 67 bindings in 14 semiconductors, r²SCAN in VASP differed by 0.024 eV (2%) on average, and at most by 0.18 eV (43%), for Cu in InP. That leaves out five in which VASP ended in another spin state, and those in which it gave no value. In 58 tests of r²SCAN, PBEsol and RPBE on small cells, these settings gave forces within 0.5% of those at 600 eV with the default cores.", "charge": {"at_the_core": 0, "in_the_perfect_crystal": 1}, "binding_energy_eV": {"r²SCAN": 0.71, "HSE06": 0.84, "dielectric-dependent r²SCAN hybrid": 0.92}, "agreement": "All find attraction. They span 0.21 eV, or 26% of their mean size.", "by_charge": {"+1": {"r²SCAN at the core": "4 C at 1.90–2.07 Å, 0.0 μB", "r²SCAN in the perfect crystal": "4 C at 1.92 Å, 0.0 μB", "binding_eV": {"r²SCAN": 0.54, "HSE06": 0.51}}, "0": {"r²SCAN at the core": "4 C at 1.91–2.11 Å, 1.0 μB", "r²SCAN in the perfect crystal": "4 C at 1.97 Å, 1.0 μB", "binding_eV": {"r²SCAN": 0.92, "HSE06": 0.89}}, "−1": {"r²SCAN at the core": "4 C at 1.93–2.18 Å, 2.0 μB", "r²SCAN in the perfect crystal": "4 C at 2.01–2.02 Å, 2.0 μB, and metastable, as freeing carriers to a band gains 0.12 eV"}}, "charge_levels": {"about": "Transitions between the charges that count, in eV above the perfect crystal's valence edge, so with no shallow, hydrogen-like ones. HSE06 has only the charges that r²SCAN makes stable in or near its gap, at the core or in the crystal. The core's are given only within the window in which the clean core stays neutral, as judged by the clean array's bands and by opening a bond to trap two carriers.", "r²SCAN": {"crystal's_gap": 1.72, "in_the_perfect_crystal": {"+1/0": 1.07}, "window": [0.52, 1.72], "at_the_core": {"+1/0": 0.7, "0/−1": 1.64}, "binding_eV_with_the_Fermi_level_at_the_window's_ends": [0.54, 1.0]}, "HSE06": {"crystal's_gap": 2.23, "in_the_perfect_crystal": {"+1/0": 1.16, "0/−1": 2.08}, "window": [0.55, 2.23], "at_the_core": {"+1/0": 0.78, "0/−1": 1.86}, "binding_eV_with_the_Fermi_level_at_the_window's_ends": [0.51, 1.1]}}, "by_place": {"about": "r²SCAN's binding at each unlike place that it relaxed, with the charge 0 there and in the perfect crystal.", "columns": ["x from the core's middle (Å)", "y", "the clean site's volume (% over the crystal's)", "nearest atoms", "binding (eV)"], "rows": [[-0.3, 0.6, 5.1, "4 C at 1.91–2.11 Å", 0.92], [3.0, 0.6, 6.8, "4 C at 1.92–2.06 Å", 0.71], [0.5, 0.7, 4.4, "4 C at 1.90–2.06 Å", 0.64], [-8.8, -6.9, 0.2, "4 C at 1.96–1.97 Å", 0.02, "between the dislocations"], [-1.7, -4.5, -4.6, "4 C at 1.91–1.95 Å", -0.26]]}, "structures_in_r²SCAN": {"about": "Of the main states. Atoms are given in Å from the guest, with z along the line, and at the core y normal to {111}. The crystal's nearest neighbours are 1.89 Å apart. A Löwdin charge depends on its basis, and suits only a comparison of the two places.", "clean_core": {"period_ang": 6.16, "in_6.16_ang_of_line": {"rings_of_3_4_5_or_7_atoms": {"5": 4, "7": 8}, "atoms_without_their_four_usual_neighbours": {"C bonded to 1 C and 3 Si": 4}}, "shortest_and_longest_bonds_ang": {"Si–C": [1.82, 2.01], "C–C": [1.68, 1.69]}, "least_and_greatest_bond_angle_deg": [92, 136]}, "at_the_core": {"ang_from_the_core's_middle": 0.7, "side": "away from the extra half-plane (stretched)", "clean_site's_Voronoi_volume_percent_over_the_crystal's": 5.1, "clean_site's_neighbours": {"C": 4}, "electron's_potential_energy_at_the_clean_site_over_the_far_atoms'_eV": -0.18, "nearest_atoms": "4 C at 1.91–2.11 Å", "ang_off_its_site": 0.19, "host_atoms_that_moved_over_0.3_bonds": 0, "Lowdin_charge_e": 1.11, "moment_added_to_the_cell_muB": 1.0, "guest's_Hirshfeld_moment_muB": 0.95, "atoms": ["V 0.00 0.00 0.00", "C 0.95 -0.81 -1.45", "C 0.37 1.97 -0.33", "C -1.87 -0.69 -0.47", "C -0.31 -0.81 1.92", "C 2.43 -0.73 -0.62", "Si -0.54 2.52 1.22", "Si -2.70 0.00 1.07", "Si 0.25 -2.60 1.33", "Si 0.89 0.00 3.04", "C -1.82 -0.76 2.50", "Si 0.41 -2.60 -1.80", "Si -0.53 2.52 -1.89", "Si -2.54 0.00 -2.05", "C -2.40 1.90 1.14", "Si 0.88 0.02 -3.20", "Si -2.16 -2.54 -0.39", "Si 2.20 2.54 -0.41"]}, "in_the_perfect_crystal": {"nearest_atoms": "4 C at 1.92 Å", "ang_off_its_site": 0.0, "host_atoms_that_moved_over_0.3_bonds": 0, "Lowdin_charge_e": 1.18, "moment_added_to_the_cell_muB": 0.0, "charge_correction_eV": 0.11, "atoms": ["V 0.00 0.00 0.00", "C 0.00 1.92 0.00", "C -1.81 -0.64 0.00", "C 0.91 -0.64 1.57", "C 0.91 -0.64 -1.57", "Si -0.02 0.01 3.10", "Si -0.02 0.01 -3.10", "Si 0.89 -2.55 1.54", "Si 2.70 0.01 -1.54", "Si 2.70 0.01 1.54", "Si 0.89 -2.55 -1.54", "Si -2.68 0.01 1.56", "Si -0.90 2.53 1.56", "Si -0.90 2.53 -1.56", "Si -1.78 -2.55 0.00", "Si -2.68 0.01 -1.56", "Si 1.81 2.53 0.00"]}}, "run_times": ["r²SCAN relaxation of the host alone in the dipole's cell, with a search for lower electronic states, in our DFT code (576 atoms): 19 s on one H100.", "a search of a defect's sites and shapes, with the learned potential PET-OMat, 2 runs (576 atoms): 191 to 421 s each on 16 vCPUs (AMD EPYC).", "r²SCAN relaxation of the defect in the dipole's cell, with a search for lower electronic states, in our DFT code, 9 runs (576 atoms): 32 to 46 s each on one H100.", "relaxations with a learned potential, and not DFT, 6 runs (576 atoms): 3 to 15 s each on one shared H100.", "HSE06 single point of the defect in the dipole's cell, with a search for lower electronic states, in our DFT code, 4 runs (576 atoms): 48 to 90 s each on one H100.", "HSE06 single point of the host alone in the dipole's cell, with a search for lower electronic states, in our DFT code (576 atoms): 29 s on one H100.", "r²SCAN relaxation of carriers that the clean core traps, in the dipole's cell, with a search for lower electronic states, in our DFT code, 2 runs (576 atoms): 24 to 63 s each on one H100.", "dielectric-dependent r²SCAN hybrid single point of the defect in the dipole's cell, with a search for lower electronic states, in our DFT code (576 atoms): 116 s on one H100.", "dielectric-dependent r²SCAN hybrid single point of the host alone in the dipole's cell, with a search for lower electronic states, in our DFT code (576 atoms): 43 s on one H100.", "r²SCAN relaxation of the host alone in the perfect supercell, with a search for lower electronic states, in our DFT code (576 atoms): 245 s on 16 vCPUs (AMD EPYC).", "r²SCAN relaxation of the defect in the perfect supercell, with a search for lower electronic states, in our DFT code, 3 runs (576 atoms): 24 to 45 s each on one H100.", "HSE06 single point of the defect in the perfect supercell, with a search for lower electronic states, in our DFT code, 3 runs (576 atoms): 36 to 106 s each on one H100.", "HSE06 single point of the host alone in the perfect supercell, with a search for lower electronic states, in our DFT code (576 atoms): 29 s on one H200.", "dielectric-dependent r²SCAN hybrid single point of the defect in the perfect supercell, with a search for lower electronic states, in our DFT code (576 atoms): 45 s on one H100.", "dielectric-dependent r²SCAN hybrid single point of the host alone in the perfect supercell, with a search for lower electronic states, in our DFT code (576 atoms): 36 s on one H200."]}